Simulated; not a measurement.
{"formula": "Li2MnCr(PO4)2", "space_group": "P2_1/m", "property": "magnetic ground state among collinear orders", "method": {"name": "r²SCAN+U (U = 1.7 eV on Mn and 1 eV on Cr)", "program": "dft", "known_error": "On oxides and halides with a U in our tests, it told rightly whether a magnet has a net moment or is an antiferromagnet in 158 of 184, missed measured ordered moments by 0.3 μB on average, and gave an order to 10 of 11 that really have none. Its competing phases and elements may have used any of our builds. Put on one zero, their energies agreed within 0.13 meV per atom in nine of ten, but about one magnetic run in fifty ended in another state."}, "notes": ["The moments are spins alone, and a site's is that within a sphere whose radius is about 0.4 of its atom's shortest bond.", "In our tests on oxides, the gap in r²SCAN with a U missed measured ones by 0.5 eV on average, and was about as often too wide as too narrow."], "caution": "Some of these results are doubtful; see the notes after them.", "structure": {"cell": {"a": 4.721, "b": 6.2, "c": 10.245, "beta": 91.65}, "sites": [["Li", "2a", 0, 0, 0], ["Li", "2d", 0.5, 0, 0.5], ["Mn", "2e", 0.0329, 0.25, 0.2825], ["Cr", "2e", 0.4429, 0.25, 0.7848], ["P", "2e", 0.5809, 0.25, 0.089], ["P", "2e", 0.9037, 0.25, 0.5956], ["O", "2e", 0.2295, 0.25, 0.6043], ["O", "2e", 0.2581, 0.25, 0.0912], ["O", "2e", 0.6943, 0.25, 0.9485], ["O", "2e", 0.7854, 0.25, 0.4536], ["O", "4f", 0.2239, 0.5489, 0.3382], ["O", "4f", 0.2812, 0.5533, 0.8405]], "relaxed_in": "r²SCAN+U (U = 1.7 eV on Mn and 1 eV on Cr)", "starting_structure": "a calculated one from the Materials Project"}, "values": {"magnetic_order": "antiferromagnetic", "kind_of_order_is_decided_in_this_method": true, "net_moment_μB_per_formula_unit": 0.0, "site_moments_μB": {"Mn": [4.24, -4.24], "Cr": [3.14, -3.14]}, "list_of_orders": [{"order": "the ground state's order (spins opposed in all of the Cr–Mn pairs at 3.88 Å, all at 4.04 Å, none of the Cr–Cr pairs at 5.40 Å and all of the Mn–Mn pairs at 5.44 Å)", "energy_meV_per_magnetic_atom": -10.8}, {"order": "spins opposed in all of the Cr–Mn pairs at 3.88 Å, all at 4.04 Å, all of the Cr–Cr pairs at 5.40 Å and all of the Mn–Mn pairs at 5.44 Å", "energy_meV_per_magnetic_atom": -10.5}, {"order": "Cr opposed to Mn (spins opposed in all of the Cr–Mn pairs at 3.88 Å, all at 4.04 Å, none of the Cr–Cr pairs at 5.40 Å and none of the Mn–Mn pairs at 5.44 Å)", "energy_meV_per_magnetic_atom": -9.9}, {"order": "parallel spins", "energy_meV_per_magnetic_atom": 0}]}, "ground_state": {"method": "r²SCAN+U", "program": "dft", "energy_above_hull_meV_per_atom": 23}, "notes_on_the_results": {"notes": ["By their coarse meshes of k-points, the list's energies can be several meV off.", "Spins are opposed in all of the Cr–Mn pairs at 3.88 Å and in all at 4.04 Å.", "This is the lowest state found from 26 collinear starts. The list's distances and energies, per Mn or Cr atom, are from rougher runs with fewer k-points, on the structure relaxed from parallel spins. With the full k-points, and relaxed only where that promised a gain, this state lies 10.8 meV per Mn or Cr atom below parallel spins. Relaxing this order promised next to no gain, so its structure is the one to which the parallel start relaxed. The list leaves out further states, from −9.6 up.", "The electrons with a U may settle in several states, and this is the lowest that a search found in this cell."]}}